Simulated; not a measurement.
{"formula": "SrCu2SiSe4", "space_group": "I222", "property": "Seebeck coefficient against doping and temperature", "of": {"carriers": "electrons"}, "method": {"name": "Boltzmann equation at a constant relaxation time, on r²SCAN's bands with spin–orbit coupling", "program": "The DFT code and BoltzTraP2 26.3.1", "known_error": "In our tests on 18 doped crystals with gaps under 1 eV in r²SCAN, it missed 76 measured coefficients by 24 μV/K in the median, and nine in ten by under 100."}, "notes": ["BoltzTraP2 interpolated the bands from 108 k-points that symmetry leaves distinct, and misses further points near the edges by about 1 meV.", "The undoped values hang on the gap, and the coefficient above all on the assumption that electrons and holes have the same relaxation time. At 300 and 600 K they hold only for a perfect crystal, since a real one's defects can outnumber so few carriers. At 300 K the coefficient can be tens of μV/K off, since the sums count no state over 18 kT from the Fermi level.", "Each mass is that of one parabolic band with as many electrons and the same conductivity or Seebeck coefficient. Those are of the electrons alone, and count the undoped crystal's own among them.", "The values without an axis are for grains of all orientations side by side.", "While one sign of carrier conducts, the coefficient depends on how the relaxation time changes with energy, and not on its length. The second set of values has scattering in proportion to the density of states, which in doped crystals missed measurements by more, nearly always falling short, and sometimes had the wrong sign.", "Doping only moves the Fermi level in the static crystal's bands, which is crude at 10²¹ per cm³. Phonon drag and polarons are left out, and whether the crystal can be so doped or so heated isn't calculated.", "The remaining notes are on the crystal's structure and ground state.", "r²SCAN puts Cu's and Ag's filled d levels too high, so such a compound's gap is typically 0.6 to 1.1 eV too narrow, and can close."], "caution": "Some of these results are doubtful; see the notes after them.", "structure": {"cell": {"a": 6.501, "b": 7.235, "c": 8.02}, "sites": [["Sr", "2a", 0, 0, 0], ["Cu", "4j", 0, 0.5, 0.1636], ["Si", "2c", 0, 0, 0.5], ["Se", "8k", 0.2045, 0.1816, 0.6646]], "relaxed_in": "r²SCAN", "starting_structure": "a calculated one, made by putting other elements into a structure from the Materials Project or the Crystallography Open Database and relaxing it with the learned potential PET-OMat"}, "values": {"net_doping_per_cm3": [1e+18, 1e+19, 1e+20, 1e+21], "seebeck_coefficient_microvolt_per_K": {"300 K": [-374, -186, -56, null], "600 K": [-463, -271, -106, null], "900 K": [-323, -326, -156, null]}, "seebeck_coefficient_with_scattering_by_density_of_states_microvolt_per_K": {"300 K": [-324, -144, -31, null], "600 K": [-411, -220, -62, null], "900 K": [-308, -265, -91, null]}, "seebeck_coefficient_by_axis_microvolt_per_K": {"a": {"300 K": [-374, -187, -56, null], "600 K": [-465, -272, -108, null], "900 K": [-376, -333, -167, null]}, "b": {"300 K": [-376, -188, -57, null], "600 K": [-464, -273, -108, null], "900 K": [-206, -323, -153, null]}, "c": {"300 K": [-373, -185, -55, null], "600 K": [-462, -269, -104, null], "900 K": [-368, -322, -148, null]}}, "conductivity_over_relaxation_time_1e18_per_ohm_m_s": {"300 K": [0.07, 0.69, 6.3, null], "600 K": [0.067, 0.66, 6.0, null], "900 K": [0.094, 0.62, 5.7, null]}, "conductivity_over_relaxation_time_by_axis_1e18_per_ohm_m_s": {"a": {"300 K": [0.07, 0.69, 6.3, null], "600 K": [0.067, 0.66, 6.1, null], "900 K": [0.09, 0.63, 5.8, null]}, "b": {"300 K": [0.053, 0.53, 4.9, null], "600 K": [0.051, 0.51, 4.7, null], "900 K": [0.082, 0.48, 4.4, null]}, "c": {"300 K": [0.088, 0.87, 7.6, null], "600 K": [0.082, 0.81, 7.3, null], "900 K": [0.11, 0.75, 6.8, null]}}, "undoped_seebeck_coefficient_microvolt_per_K": {"300 K": -60, "600 K": -40, "900 K": -36}, "undoped_seebeck_coefficient_with_scattering_by_density_of_states_microvolt_per_K": {"300 K": -166, "600 K": -112, "900 K": -88}, "undoped_seebeck_coefficient_by_axis_microvolt_per_K": {"a": {"300 K": -327, "600 K": -181, "900 K": -138}, "b": {"300 K": 357, "600 K": 199, "900 K": 142}, "c": {"300 K": -275, "600 K": -174, "900 K": -137}}, "undoped_conductivity_over_relaxation_time_1e18_per_ohm_m_s": {"300 K": 2.8e-06, "600 K": 0.0046, "900 K": 0.068}, "undoped_conductivity_over_relaxation_time_by_axis_1e18_per_ohm_m_s": {"a": {"300 K": 2.3e-06, "600 K": 0.0039, "900 K": 0.059}, "b": {"300 K": 3.1e-06, "600 K": 0.005, "900 K": 0.074}, "c": {"300 K": 3e-06, "600 K": 0.0049, "900 K": 0.071}}, "undoped_carriers_of_each_sign_per_cm3": {"300 K": 22000000000000.0, "600 K": 3.7e+16, "900 K": 5.9e+17}, "fermi_level_above_the_conduction_band_bottom_eV": {"300 K": [-0.05, 0.03, 0.18, null], "600 K": [-0.15, -0.02, 0.17, null], "900 K": [-0.26, -0.09, 0.14, null]}, "conductivity_mass_in_electron_masses": {"300 K": [0.4, 0.41, 0.45, null], "600 K": [0.42, 0.43, 0.47, null], "900 K": [0.45, 0.46, 0.5, null]}, "seebeck_mass_in_electron_masses": {"300 K": [0.39, 0.4, 0.41, null], "600 K": [0.4, 0.4, 0.42, null], "900 K": [0.43, 0.43, 0.46, null]}, "highest_power_factor_over_relaxation_time_1e10_W_per_m_K2_s": {"300 K": 3.3, "600 K": 18, "900 K": 35}, "doping_at_that_power_factor_per_cm3": {"300 K": 6e+20, "600 K": 7e+20, "900 K": 9e+20}, "seebeck_coefficient_at_that_power_factor_microvolt_per_K": {"300 K": -35, "600 K": -77, "900 K": -101}, "with_a_coefficient_of_at_least_100_microvolt_per_K": {"highest_power_factor_over_relaxation_time_1e10_W_per_m_K2_s": {"300 K": 2.6, "600 K": 7.0}, "doping_at_that_power_factor_per_cm3": {"300 K": 2e+19, "600 K": 6e+19}, "seebeck_coefficient_at_that_power_factor_microvolt_per_K": {"300 K": -133, "600 K": -138}}, "gap_of_these_bands_eV": 0.66}, "ground_state": {"method": "r²SCAN", "program": "dft", "energy_above_hull_meV_per_atom": 45, "magnetic_order": "none"}, "notes_on_the_results": {"notes": ["The undoped crystal's own electrons and holes change the coefficient by 10 μV/K or more up to 10¹⁸ per cm³ at 900 K, and the second set's often at heavier doping and lower temperature too. Those values hang on the gap, and on giving electrons and holes the same relaxation time. r²SCAN usually makes a gap too narrow. HSE06 gives these bands a gap of 1.31 eV.", "The bands have a gap of 0.66 eV, against a gap of 0.65 eV without spin–orbit coupling.", "Within 0.3 eV of their bottom, the conduction bands have minima at the zone-boundary point k = (0, 0, 1) (one valley). Here k is in the reciprocal axes of the conventional cell. Valleys with a barrier of under 15 meV between them count as one.", "A null Seebeck coefficient at one doping is where the Fermi level would lie over 0.5 eV beyond the gap, which wasn't calculated.", "The highest power factor is sought among the dopings of 10¹⁷ to 10²¹ per cm³ that give the coefficient the carriers' own sign, and leave the Fermi level within 0.5 eV of the gap. At 300, 600 and 900 K it is still rising at one of those limits. At 300 and 600 K its coefficient is under 100 μV/K in size, so the carriers' own conduction of heat would leave a poor thermoelectric.", "The remaining notes are on the crystal's structure and ground state.", "Another structure of this formula, one from our own calculations in space group Ama2, lies 42 meV per atom below the crystal."]}, "run_times": {"this_property": ["r²SCAN+SOC single point with band energies, 3 runs (8 atoms, 96 k-points): from 12 s (bands at 31 k-points) to 20 s (bands at 46 k-points) on 16 vCPUs (AMD EPYC), summing to 47 s.", "BoltzTraP2, band interpolation and Boltzmann transport (8 atoms, 6 bands, 108 irreducible k-points): 6 s on 4 vCPUs (AMD EPYC).", "BoltzTraP2, band interpolation and search for valleys (8 atoms, 6 bands, 108 irreducible k-points): 4 s on 4 vCPUs (AMD EPYC).", "Together these used 13 vCPU-minutes."]}}